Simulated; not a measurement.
{"property": "hyperfine couplings of a paramagnetic defect, as ESR and ENDOR would see them", "host": "zinc-blende GaP", "formula": "GaP", "defect": "a vacancy of Ga next to an interstitial H", "symbol": "v_Ga–H_i", "charge": 0, "spin_S": "1", "method": "Every coupling is calculated by DFT, and not measured, in the plane-wave PAW program VASP 6.6.1 (a patched build), with the tensors as in Szász, Hornos, Marsman and Gali (Phys. Rev. B 88, 075202). Each is under its method's name: the screened hybrid HSE06; DD-PBE0, an unscreened hybrid with a share of 1/ε∞ = 0.107 of exact exchange (with ε∞ from r²SCAN in our DFT code); the meta-GGA r²SCAN; or the GGA PBEsol. With less exact exchange a trapped carrier tends to spread further. The cell has 216 sites, on r²SCAN's lattice from our DFT code, with one mean-value k-point, a cutoff of 400 eV and the PAW files Ga_GW, H and P_GW. The starting structure and the spin came from an earlier search over sites, shapes and spins, in r²SCAN and HSE06 in our DFT code. HSE06 relaxed it at that spin, aiming at forces under 0.05 eV/Å. Each method was then made self-consistent at that one structure and spin, from HSE06's orbitals. To show the one k-point's error, which is probably smaller in the hybrids, PBEsol was also run on a 2×2×2 Monkhorst–Pack mesh. It leaves out the frozen core's polarisation at Ga and P. No quadrupole coupling is given for Ga, as the field gradient there depends too much on the PAW file or on spin–orbit coupling. The calculation is scalar-relativistic, with no spin–orbit coupling, and so has no g shift and no orbital term. It has no vibrations either. Nuclear spins, moments and abundances are from EasySpin's table, after Stone (IAEA INDC(NDS)-0658 and 0650).", "lab_check": "For nuclei other than transition-metal guests' own, the method passed its check against 73 measured couplings of 45 centres: HSE06's median error in a coupling's size was 7%, with 65 within 30%. DD-PBE0's was 7%, r²SCAN's 10% and PBEsol's 19%. HSE06's median error in 16 measured quadrupole couplings' sizes was 8%, and 58 of 71 centres had the point group of their source's model. Signs weren't checked, and many of the measured values were read from abstracts or from others' tables. Another 8 measured centres have no finished calculation.", "known_error": "In tests in HSE06 on a few centres, the largest coupling of the atom with the most spin changed by up to 7% in a cell twice as large (5 centres, in SiC, AlN, Si₃N₄ and HfO₂), by up to 3% with a higher cutoff and finer grids (9 centres), and by under 1% when relaxed further (10). In the first two of those tests, weaker couplings changed by up to 11% and 6%. All of those were at the Γ point. For five more centres in smaller cells of InGaZnO₄, In₂O₃ and ZnO, three of them at a mean-value point, the higher cutoff and finer grids changed none by over 4%. In narrower gaps the spin reaches further, and the errors are larger: for Se⁺ in Si, in PBEsol, 512 sites on a mesh changed the nearest Si's coupling by about 20%, and a weaker one by over a factor of two. Each PAW file was tested on a few small radicals or free ions, against all-electron X2C in PySCF in the same functional, with the coupling's operator by our own code. Each isotope below has VASP's error in a for the worst test with s-like spin, and for the worst with pure p or d spin, whose a comes from polarisation alone, where there was such a test. Those errors are percentages of the all-electron HSE06 value, and a positive one lies on the side away from zero. With p or d spin, much of r²SCAN's and PBEsol's difference from HSE06 in a is this error in the core's treatment, so b and the atoms' spins compare the functionals more fairly. The field gradients weren't tested in that way. Quadrupole couplings of B, Zn, Ga, Ge and In may be somewhat off. Searching 61 defects again, with three times the random moves, found a lower state at 7 of their 183 stable charges (4%).", "definitions": "Couplings are for H = S·A·I, with the state's whole spin S, and include the sign of the isotope's magnetic moment. The isotropic part a is the contact term. The axial part b is half of the dipolar principal value of largest size, so an axial tensor has a + 2b along its axis and a − b across it. At g = 2, 28.0 MHz splits a line by 1 mT. Vzz is the electric field gradient's principal value of largest size, and η is |Vxx − Vyy|/|Vzz|. In the methods other than HSE06, b and Vzz are from the principal values whose axes lie nearest to HSE06's. An atom's spin is the net spin, in electrons, of all the space that is nearer to it than to any other atom, so a vacancy's is shared among its neighbours. The parts by angular momentum are those within its PAW sphere, which misses much of a diffuse orbital and can take in some of a neighbour's. Places are in Å from the defect's middle. They and the axes are in the Cartesian frame of the primitive cell below. A small v is a vacancy.", "structure_in_HSE06": {"in_words": "One H lies between the sites, with 1 P at 1.41 Å. A 4-fold site of Ga is empty, 1.11 Å from the H.", "atoms_as_element_x_y_z_spin": ["H -0.32 0.32 -0.32 0.04", "P -1.14 1.14 -1.14 0.01", "P 1.65 0.96 1.65 0.44", "P -0.96 -1.65 1.65 0.44", "P 1.65 -1.65 -0.96 0.44", "Ga 0.34 2.44 -2.44 0.00", "Ga -2.44 -0.34 -2.44 0.00", "Ga -2.44 2.44 0.34 0.00"]}, "spin_on_all_atoms_by_element": {"HSE06": {"Ga": 0.15, "H": 0.04, "P": 1.81}, "DD-PBE0": {"Ga": 0.18, "H": 0.04, "P": 1.78}, "r²SCAN": {"Ga": 0.14, "H": 0.04, "P": 1.82}, "PBEsol": {"Ga": 0.23, "H": 0.03, "P": 1.74}, "PBEsol on the mesh": {"Ga": 0.24, "H": 0.03, "P": 1.72}}, "isotopes": {"¹H": {"I": "1/2", "γ/2π_MHz/T": 42.577, "natural_abundance_percent": 99.9885, "tests_on_radicals": {"with s-like spin": {"all_electron_a_in_HSE06_MHz": 1440, "VASP's_error_percent": {"HSE06": 0, "r²SCAN": 1, "PBEsol": 0}}}}, "³¹P": {"I": "1/2", "γ/2π_MHz/T": 17.251, "natural_abundance_percent": 100.0, "tests_on_radicals": {"with s-like spin": {"all_electron_a_in_HSE06_MHz": 1159, "VASP's_error_percent": {"HSE06": 2, "r²SCAN": -4, "PBEsol": 3}}, "with pure p spin": {"all_electron_a_in_HSE06_MHz": 131, "VASP's_error_percent": {"HSE06": 14, "r²SCAN": -21, "PBEsol": 31}}, "VASP's_error_in_b_in_HSE06_percent": -1}}, "⁶⁹Ga": {"I": "3/2", "γ/2π_MHz/T": 10.248, "Q_barn": 0.171, "natural_abundance_percent": 60.108, "tests_on_radicals": {"with s-like spin": {"all_electron_a_in_HSE06_MHz": 1783, "VASP's_error_percent": {"HSE06": 1, "r²SCAN": -4, "PBEsol": 1}}, "with pure p spin": {"all_electron_a_in_HSE06_MHz": -310, "VASP's_error_percent": {"HSE06": 6, "r²SCAN": 39, "PBEsol": 2}}, "VASP's_error_in_b_in_HSE06_percent": 3}}}, "about_the_shells": "No symmetry was imposed on the runs. The approximate point group has those of the crystal's operations that keep the nearby atoms within 0.07 Å (0.2 Å in a flexible network, if its bonds match), and the main spins and their couplings within 15%, in HSE06 or on a mesh if one was run. Spins and tensors are averaged over it, since the supercell and its k-point often have less symmetry than the defect. Where they split like nuclei by more than that, the group found is too low. A shell is the nuclei of one element that lie about as far from the defect's middle and whose principal values match within about 5% of the largest, by symmetry or by chance. Its values are their mean, and its place, neighbours and axis are those of one of them. Only the defect's own atoms, those with the most spin and the most strongly coupled are given, and none that lies nearly as close to the defect's image in the next cell. The values are for one frozen structure, whose spin can be gathered on fewer atoms than ESR finds. A real centre that hops or tunnels between like distortions shows their average, and one on another of the host's sites may differ.", "approximate_point_group": "C3v", "shells": [{"nucleus": "¹H", "count": 1, "role": "the defect's own", "place_Å": "-0.32 0.32 -0.32", "from_the_nearest_atom_with_the_most_spin_Å": 2.86, "neighbours": "1 P at 1.41 Å", "spin_on_each_atom": {"HSE06": 0.039, "DD-PBE0": 0.037, "r²SCAN": 0.036, "PBEsol": 0.033, "PBEsol on the mesh": 0.034}, "isotropic_a_MHz": {"HSE06": 0.61, "DD-PBE0": 0.07, "r²SCAN": 0.56, "PBEsol": -0.21, "PBEsol on the mesh": 0.06}, "axial_b_MHz": {"HSE06": 0.64, "DD-PBE0": 0.64, "r²SCAN": 0.69, "PBEsol": 0.58, "PBEsol on the mesh": 0.6}, "principal_values_in_HSE06_MHz": [1.89, -0.04, -0.04], "axis_of_b_in_HSE06": "0.58 -0.58 0.58"}, {"nucleus": "³¹P", "count": 3, "role": "the one with the most spin in HSE06", "place_Å": "1.65 -1.65 -0.96", "neighbours": "3 Ga at 2.34 to 2.36 Å", "spin_on_each_atom": {"HSE06": 0.441, "DD-PBE0": 0.399, "r²SCAN": 0.405, "PBEsol": 0.334, "PBEsol on the mesh": 0.344}, "spin_in_its_sphere_in_HSE06": {"s": 0.024, "p": 0.242}, "isotropic_a_MHz": {"HSE06": 210, "DD-PBE0": 176, "r²SCAN": 219, "PBEsol": 158, "PBEsol on the mesh": 166}, "axial_b_MHz": {"HSE06": 76.0, "DD-PBE0": 68.1, "r²SCAN": 67.9, "PBEsol": 55.1, "PBEsol on the mesh": 57.0}, "principal_values_in_HSE06_MHz": [362, 135, 132], "axis_of_b_in_HSE06": "-0.55 0.55 0.63"}, {"nucleus": "³¹P", "count": 6, "place_Å": "1.68 -4.39 -3.75", "from_the_nearest_atom_with_the_most_spin_Å": 3.91, "neighbours": "4 Ga at 2.36 to 2.38 Å", "spin_on_each_atom": {"HSE06": 0.041, "DD-PBE0": 0.043, "r²SCAN": 0.044, "PBEsol": 0.044, "PBEsol on the mesh": 0.041}, "spin_in_its_sphere_in_HSE06": {"s": 0.002, "p": 0.026}, "isotropic_a_MHz": {"HSE06": 13.4, "DD-PBE0": 11.6, "r²SCAN": 17.9, "PBEsol": 12.3, "PBEsol on the mesh": 15.0}, "axial_b_MHz": {"HSE06": 8.54, "DD-PBE0": 8.84, "r²SCAN": 8.78, "PBEsol": 8.58, "PBEsol on the mesh": 7.81}, "principal_values_in_HSE06_MHz": [30.5, 5.07, 4.74], "axis_of_b_in_HSE06": "-0.35 0.64 0.68"}, {"nucleus": "⁶⁹Ga", "count": 3, "place_Å": "3.03 -3.03 0.33", "from_the_nearest_atom_with_the_most_spin_Å": 2.34, "neighbours": "4 P at 2.34 to 2.37 Å", "spin_on_each_atom": {"HSE06": 0.003, "DD-PBE0": 0.005, "r²SCAN": 0.002, "PBEsol": 0.007, "PBEsol on the mesh": 0.007}, "spin_in_its_sphere_in_HSE06": {"s": -0.003, "p": -0.004, "d": 0.007}, "isotropic_a_MHz": {"HSE06": -24.8, "DD-PBE0": -20.1, "r²SCAN": -22.2, "PBEsol": -14.0, "PBEsol on the mesh": -13.9}, "axial_b_MHz": {"HSE06": -0.67, "DD-PBE0": -0.64, "r²SCAN": -0.73, "PBEsol": -0.55, "PBEsol on the mesh": -0.56}, "principal_values_in_HSE06_MHz": [-26.2, -24.8, -23.5]}, {"nucleus": "³¹P", "count": 3, "place_Å": "4.40 1.04 4.41", "from_the_nearest_atom_with_the_most_spin_Å": 3.9, "neighbours": "4 Ga at 2.36 to 2.37 Å", "spin_on_each_atom": {"HSE06": 0.03, "DD-PBE0": 0.032, "r²SCAN": 0.032, "PBEsol": 0.033, "PBEsol on the mesh": 0.034}, "spin_in_its_sphere_in_HSE06": {"s": 0.001, "p": 0.019}, "isotropic_a_MHz": {"HSE06": 9.57, "DD-PBE0": 8.66, "r²SCAN": 12.8, "PBEsol": 9.49, "PBEsol on the mesh": 11.1}, "axial_b_MHz": {"HSE06": 6.22, "DD-PBE0": 6.57, "r²SCAN": 6.52, "PBEsol": 6.49, "PBEsol on the mesh": 6.66}, "principal_values_in_HSE06_MHz": [22.0, 3.47, 3.25], "axis_of_b_in_HSE06": "0.63 0.46 0.63"}, {"nucleus": "⁶⁹Ga", "count": 6, "caution": "Some of these results are doubtful; see the notes after them.", "place_Å": "3.01 2.36 0.33", "from_the_nearest_atom_with_the_most_spin_Å": 2.36, "neighbours": "4 P at 2.36 to 2.38 Å", "spin_on_each_atom": {"HSE06": 0.017, "DD-PBE0": 0.018, "r²SCAN": 0.015, "PBEsol": 0.019, "PBEsol on the mesh": 0.019}, "spin_in_its_sphere_in_HSE06": {"s": -0.002, "p": 0.008, "d": 0.009}, "isotropic_a_MHz": {"HSE06": -13.9, "DD-PBE0": -10.7, "r²SCAN": -12.4, "PBEsol": -4.56, "PBEsol on the mesh": -1.19}, "axial_b_MHz": {"HSE06": 3.14, "DD-PBE0": 3.06, "r²SCAN": 2.83, "PBEsol": 2.84, "PBEsol on the mesh": 2.75}, "principal_values_in_HSE06_MHz": [-17.8, -16.4, -7.65], "axis_of_b_in_HSE06": "0.59 0.60 -0.53", "notes_on_the_results": {"caution": ["Between the one k-point and the mesh, PBEsol differs by over a third in this shell's largest hyperfine coupling, so every method is rough there."]}}, {"nucleus": "³¹P", "count": 1, "place_Å": "-1.14 1.14 -1.14", "from_the_nearest_atom_with_the_most_spin_Å": 3.94, "neighbours": "1 H at 1.41 Å and 3 Ga at 2.36 Å", "spin_on_each_atom": {"HSE06": 0.005, "DD-PBE0": 0.008, "r²SCAN": 0.008, "PBEsol": 0.011, "PBEsol on the mesh": 0.013}, "spin_in_its_sphere_in_HSE06": {"s": -0.001, "p": 0.003, "d": 0.001}, "isotropic_a_MHz": {"HSE06": -12.5, "DD-PBE0": -9.08, "r²SCAN": -7.13, "PBEsol": -4.59, "PBEsol on the mesh": -3.45}, "axial_b_MHz": {"HSE06": -1.01, "DD-PBE0": -1.05, "r²SCAN": -0.96, "PBEsol": -1.28, "PBEsol on the mesh": -1.45}, "principal_values_in_HSE06_MHz": [-14.5, -11.5, -11.5], "axis_of_b_in_HSE06": "0.58 -0.58 0.58"}, {"nucleus": "⁶⁹Ga", "count": 3, "place_Å": "3.04 5.12 3.04", "from_the_nearest_atom_with_the_most_spin_Å": 4.6, "neighbours": "4 P at 2.36 Å", "spin_on_each_atom": {"HSE06": -0.001, "DD-PBE0": -0.001, "r²SCAN": -0.002, "PBEsol": 0.0, "PBEsol on the mesh": 0.0}, "spin_in_its_sphere_in_HSE06": {"s": -0.001, "p": -0.002, "d": 0.001}, "isotropic_a_MHz": {"HSE06": -5.32, "DD-PBE0": -5.17, "r²SCAN": -5.94, "PBEsol": -4.76, "PBEsol on the mesh": -4.39}, "axial_b_MHz": {"HSE06": -0.14, "DD-PBE0": -0.13, "r²SCAN": -0.2, "PBEsol": -0.12, "PBEsol on the mesh": -0.13}, "principal_values_in_HSE06_MHz": [-5.6, -5.28, -5.1], "axis_of_b_in_HSE06": "-0.71 0.00 0.71"}], "zero_field_splitting": {"about": "It's for H = D(Sz² − S(S+1)/3) + E(Sx² − Sy²), and has only the electrons' magnetic dipole interaction, in one spin-polarised determinant. That leaves out spin–orbit coupling, which matters beside heavier atoms, or where two spins share one atom or a diatomic. It isn't corrected for spin contamination, which can change it by tens of per cent. A D or an E under about 150 MHz can be wholly the supercell's, and where E is near D/3, D's sign means little. Unless symmetry makes it zero, a small E beside a large D is rough, and is given only as a bound. It missed its check against 8 measured centres in diamond, SiC and h-BN: HSE06's median error in D's size was 42%, with 6 too large, and PBEsol's was 23%.", "D_MHz": {"HSE06": 707, "DD-PBE0": 662, "r²SCAN": 655, "PBEsol": 603}, "size_of_E_MHz": {"HSE06": 0, "DD-PBE0": 0, "r²SCAN": 0, "PBEsol": 0}, "axis_in_HSE06": "0.58 -0.58 0.58"}, "agreement_between_methods": {"about": "Each is against HSE06. The overlap is 1 − Σ|s − s′|/Σ(|s| + |s′|) over all atoms, and is 1 where their spins are the same. The counts and the mean are over the shells above that have a principal value of 5 MHz or more in HSE06, and the mean is of the changes' sizes, in the principal value whose axis lies nearest to that of HSE06's largest.", "DD-PBE0": {"overlap_of_the_atoms'_spins": 0.94, "shells_with_the_same_sign_of_a": "7 of 7", "same_strongest_shell": true, "mean_change_in_the_largest_principal_value_percent": 12}, "r²SCAN": {"overlap_of_the_atoms'_spins": 0.94, "shells_with_the_same_sign_of_a": "7 of 7", "same_strongest_shell": true, "mean_change_in_the_largest_principal_value_percent": 15}, "PBEsol": {"overlap_of_the_atoms'_spins": 0.84, "shells_with_the_same_sign_of_a": "7 of 7", "same_strongest_shell": true, "mean_change_in_the_largest_principal_value_percent": 27}}, "host_crystal": {"space_group": "F-43m", "primitive_cell_Å": ["2.7260 -2.7260 0.0000", "-2.7260 0.0000 -2.7260", "2.7260 2.7260 0.0000"], "supercell_matrix": [[-3, -6, -3], [-3, 0, 3], [-3, 0, -3]], "nearest_image_Å": 16.4}, "run_times": ["a rough start in PBEsol or PBEsol+U, an HSE06 relaxation, and the couplings in HSE06 and then in the three other methods, and in PBEsol on a mesh, in VASP (216 atoms): 10,389 s on 32 vCPUs (Intel Xeon)."]}